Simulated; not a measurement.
{"formula": "Sr3Te2S", "space_group": "I4/mmm", "property": "point defect", "of": {"defect": "F on Te's site"}, "method": {"name": "r²SCAN+rVV10 supercell at one k-point, searched from several starting structures in PBEsol, corrected for its size, and set against HSE06's band edges", "program": "VASP 6.6.1, with our DFT code for the band edges and the permittivity, and pydefect 0.10.1 for the correction"}, "notes": ["Charges from +1 to −1 were calculated, in a supercell of 54 atoms whose images lie 13.7 Å apart. There, at one mean-value k-point, away from Γ, VASP relaxed twelve defect structures with PBEsol, and then, with r²SCAN+rVV10, the best at each charge that the defect held. A relaxation stops, often at its first step in the second functional, once it is predicted to gain under 4 meV more in the first or 8 meV in the second, and that gain is counted. One that runs out of steps may have up to 50 meV left. The size correction (after Kumagai and Oba) uses a static permittivity of 10.3 to 15.3 by axis.", "The remaining notes are on the crystal's structure and ground state.", "The gap in r²SCAN+rVV10 is typically 20 to 30% too narrow, by our tests.", "With spin–orbit coupling a gap in r²SCAN+rVV10 is usually too narrow, so it needn't be nearer the real one than the gap without."], "caution": "Some of these results are doubtful; see the notes after them.", "values": {"host_band_gap_eV": 2.5, "stable_charges": [1, 0], "further_charges_may_be_stable": true, "transition_levels": [{"charges": "+1/0", "above_valence_band_eV": null, "below_conduction_band_eV": null}], "formation_energy_with_fermi_level_at_valence_band_top_eV": {"+1": -1.3, "0": null, "-1": 4.12}, "formation_energy_with_fermi_level_in_mid_gap_eV": -0.05, "growth_for_these_energies": {"favours_the_defect": "most", "chemical_potentials_from_elements_at_0_K_eV": {"F": -6.42, "Te": -4.08}, "in_equilibrium_with": ["the phases into which the crystal would decompose, in its place", "elemental Sr", "solid SrTe from the Materials Project", "solid SrF₂ from the Materials Project"]}}, "structure": {"cell": {"a": 4.589, "c": 19.305}, "sites": [["Sr", "2a", 0, 0, 0], ["Sr", "4e", 0, 0, 0.3433], ["Te", "4e", 0, 0, 0.168], ["S", "2b", 0, 0, 0.5]], "relaxed_in": "r²SCAN+rVV10", "starting_structure": "a calculated one from the Alexandria database"}, "ground_state": {"method": "r²SCAN+rVV10", "program": "our DFT code", "energy_above_hull_meV_per_atom": 64, "magnetic_order": "none"}, "notes_on_the_results": {"notes": ["Aligned by the mean electrostatic potential, HSE06's valence-band top lies 0.28 eV below r²SCAN+rVV10's, and its conduction-band bottom 0.15 eV above r²SCAN+rVV10's, whose gap is 2.07 eV with the supercell's settings. These values leave out spin–orbit coupling, which narrows the ground state's gap by 0.26 eV. Unless it is said below, a deep level stays put while those edges move, so its depth changes by that edge's shift.", "The level (+1/0) isn't settled: at a charge of 0, the search for a trapped electron found only one that has at most a quarter of its orbital on any one atom, and whose depth this method can't give. Such a carrier can still be a small polaron that one atom shares with its neighbours. By r²SCAN or r²SCAN+rVV10, with the self-interaction taken out, most that we examined had over two thirds of their orbital on seven atoms. It isn't known whether the defect can turn negative.", "At a charge of +1, it has 3 Sr at 2.46 to 2.55 Å, where Te had 6 Sr at 3.24 to 3.38 Å (of which 3 Sr are now 4.04 to 4.49 Å away), and lies 1.1 Å off the site.", "At a charge of −1 it or the atoms near it can rearrange, but the best such structure that was found misses being stable by 0.44 eV where it comes nearest: it has 3 Sr at 2.43 Å, where Te had 6 Sr at 3.24 to 3.38 Å (of which 3 Sr are now 4.40 to 4.43 Å away), and lies 1.7 Å off the site.", "These energies put the crystal 64 meV per atom above its competing phases of other formulas, so it is taken as level with them, which narrows the chemical potentials' range or fixes them.", "These further numbers aren't settled. A state at a charge of 0 isn't counted, since a carrier might trap itself more deeply. If it is counted, then by r²SCAN+rVV10's own states, at +1, 0 and −1, (+1/0) lies 0.25 eV below the conduction-band bottom. At a charge of 0 the search for a trapped electron found one that is bound by 0.36 eV, but only 16% of it lies on its leading atom. The distortion that traps the electron costs 0.80 eV, so that its light would peak at 1.35 eV.", "These numbers aren't settled, and are only for information. With the Fermi level at the valence-band top, the formation energy came out at 1.18 eV or less at a charge of 0. A bound isn't a run's energy, but that of the next charge with a weakly bound carrier added.", "F₂ is taken as no richer than at 1000 K and 1 bar, and all else is at 0 K. With the Fermi level less than 1.30 eV above the valence-band top its energy is below zero, so it would form until it had pushed the Fermi level back. No growth is in equilibrium with so unstable a crystal. Its own atoms' chemical potentials are on average 0.06 eV higher than those that are used, and one element's may be many times that, which would shift the formation energies, but not the levels.", "Only the nearest neighbours are listed, so longer bonds may be left out. HSE06 often makes so wide a gap too narrow, by a few tenths of an eV or, in the widest, by over 2 eV, so levels may lie further from one edge or both than is given, and one just inside the true gap may be missed. The edges' error also passes into the formation energies of charged states, and of those with a shallow or localised carrier."], "on_the_method": {"known_error": "Twenty donors' levels were 0.15 eV from measured ones on average, but the seven deeper than 0.1 eV were 0.4 off and the worst 1.4; formation energies were 0.5 eV off for Schottky and Frenkel pairs, nearly all in halides, and a like calculation of neutral oxygen vacancies was 0.8 eV off."}}, "run_times": {"this_property": ["Our DFT code, r²SCAN single point, 2 runs (6 atoms): 5 s (75 k-points) and 7 s (243 k-points) on 4 vCPUs (AMD EPYC).", "Our DFT code, r²SCAN single point with band energies, 4 runs (6 atoms): from 5 s (75 k-points, bands at 6 k-points) to 10 s (75 k-points, bands at 50 k-points) on 4 vCPUs, summing to 30 s.", "Our DFT code, HSE06 single point with band energies (6 atoms, 75 k-points, bands at 3 k-points): 66 s on 16 vCPUs (Intel Xeon).", "Our DFT code, r²SCAN DFPT Γ-point phonons, permittivity and Born charges with their ground state (6 atoms, 72 k-points, further k-points of its own for the field's response): 26 s on 16 vCPUs (Intel Xeon).", "pydefect, finite-size charge corrections, 17 runs: 2 to 3 s each on 4 vCPUs (AMD EPYC), summing to 43 s.", "Its runs, timed or not, include those on the perfect crystal, and any on an element, but not those behind its hull of competing phases."]}}